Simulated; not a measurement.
{"formula": "LaI2Br", "space_group": "Cmcm", "property": "spin–orbit splittings at the band edges", "method": {"name": "r²SCAN with spin–orbit coupling", "program": "dft", "known_error": "In our tests on 11 semiconductors with no atom heavier than tellurium, r²SCAN's split-off energies were typically 5% under the measured ones (in Carrier and Wei, arXiv:cond-mat/0403409), while its gaps are usually too narrow, and its spin splittings have had only one test against measurement (Sakano et al., arXiv:1205.3005)."}, "notes": ["The bands, and so the gap, were made self-consistent with spin–orbit coupling, with no atom moved.", "The crystal has an inversion, which with time reversal keeps every level twofold, so no band's spins are split.", "Coordinates of k are in the reciprocal axes of the conventional cell.", "The remaining notes are on the crystal's structure and ground state.", "The gap of a halide in r²SCAN+rVV10 is typically 25 to 35% too narrow, by our tests.", "With spin–orbit coupling a gap in r²SCAN+rVV10 is usually too narrow, so it needn't be nearer the real one than the gap without."], "structure": {"cell": {"a": 4.335, "b": 13.704, "c": 9.965}, "sites": [["La", "4c", 0, 0.2399, 0.25], ["I", "8f", 0, 0.1387, 0.5634], ["Br", "4c", 0, 0.5925, 0.25]], "relaxed_in": "r²SCAN+rVV10", "starting_structure": "a calculated one, made by putting other elements into a structure from the Materials Project or the Crystallography Open Database and relaxing it with the learned potential PET-OMat"}, "values": {"r²SCAN_gap_without_the_coupling_eV": 2.64, "r²SCAN_gap_with_the_coupling_eV": 2.44, "valence_top_at": "Γ", "conduction_bottom_at": "zone-boundary point k = (0, 1, 0)", "valence_spin_splitting_meV": 0, "valence_spin_splitting_coefficient_α_eV_Å": 0, "conduction_spin_splitting_meV": 0, "conduction_spin_splitting_coefficient_α_eV_Å": 0}, "ground_state": {"method": "r²SCAN+rVV10", "program": "dft", "energy_above_hull_meV_per_atom": 8, "magnetic_order": "none"}, "notes_on_the_results": {"notes": ["Without the coupling, neither edge is a threefold level that lies clear of the other bands, so no split-off energy is given."]}, "run_times": {"this_property": ["r²SCAN single point, 2 runs (8 atoms): 11 s (48 k-points) and 27 s (144 k-points) on 4 vCPUs (Intel Xeon).", "r²SCAN single point with band energies, 2 runs (8 atoms, 48 k-points): 13 s (bands at 9 k-points) and 31 s (bands at 62 k-points) on 4 vCPUs (Intel Xeon).", "r²SCAN+SOC single point with band energies (8 atoms, 48 k-points, with a search for the band edges over many further k-points): 16 s on 16 vCPUs (Intel Xeon).", "Together these used 9.7 vCPU-minutes."]}}